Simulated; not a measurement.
{"material": "amorphous SiO₂/largely crystalline HfO₂ with an oxide layer of 75% Sn and 25% W", "family": "dipole layers between amorphous silica and largely crystalline hafnia", "design": {"dopant": "Sn", "codopant": "W", "share": 25}, "added_cations_1e14_per_cm2": {"Sn": 5.44, "W": 1.81}, "method": "Learned potentials made this structure. NEP89 quenched the two films, and PET-MAD relaxed them, and then, with every mass set to 25 u, melted the middle of the stack at 5000 K, held it at 3200 K for 4.5 ps, cooled it to 1400 K in 9 ps and then to 100 K, and relaxed it. r²SCAN at 500 eV (PAW, Γ point, dipole correction) then relaxed it for up to 12 steps, towards 0.12 eV/Å. Atoms tagged 0 stayed where the potentials put them, and those tagged 2 moved as one body. The undoped stacks' and crystalline oxides' values were calculated beforehand in the DFT code, with the same PAW files. A threshold shift is the vacuum step of a blank, which is the same stack with a layer of HfO₂, less this stack's.", "check_against_measurements": "This method missed its check: for six elements, differences between mean shifts were 0.32 V off, where 0.25 was allowed and predicting no change gives 0.44. That supports a large change's direction, and not its size. The other quantities are unchecked. No measured shift was compared for Sn. No measured shift was compared for W.", "limits": "There is no silicon channel, gate metal or fixed charge, and the layer was put at the interface by hand. The potentials have no explicit long-range electrostatics. PET-MAD's energies favour large dipoles more than r²SCAN's do, so it probably exaggerates differences between layers. The slab's free faces can set its gap. The melt's height is fixed by an assumed volume for each oxide, which the added thickness mostly repeats.", "note": "This is one small glass. Its step scatters from glass to glass by 0.6 to 1.2 V, depending on the layer, so only the mean of many is a prediction. A state's shares are as the DFT code divides it among the atoms, and another division would give other shares.", "zero_of_the_shifts": "The blank only adds HfO₂ to HfO₂, which should shift nothing, yet its vacuum step lies 0.26 ± 0.05 V from that of the stack with no layer, for an unknown cause. So the zero of these shifts is unsure by about that much, and those from the blank were mostly more negative than the measured ones. This layer's mean shift is negative from the blank and positive from the stack with no layer, so the calculation doesn't show which way it moves a threshold.", "threshold_shift_of_all_cells_V": {"mean": -0.111, "standard_error": 0.076, "cells": 116, "mean_from_the_stack_with_no_layer": 0.153}, "r2SCAN": {"vacuum_step_hafnia_less_silica_eV": -0.764, "slab_gap_eV": 2.629, "highest_filled_state_shares": {"Si": 0.0, "O": 0.94, "Hf": 0.06, "Sn": 0.0, "W": 0.0}, "lowest_empty_state_shares": {"Si": 0.01, "O": 0.48, "Hf": 0.05, "Sn": 0.15, "W": 0.32}, "threshold_shift_V": -0.396, "largest_force_left_eV_per_angstrom": 0.12, "dopants": {"Sn": {"effective_coordination_number": 5.06, "oxygen_bond_angstrom": 2.023, "share_of_its_oxygens_on_Si": 0.26, "share_of_its_oxygens_on_Hf": 0.67}, "W": {"effective_coordination_number": 4.15, "oxygen_bond_angstrom": 1.809, "share_of_its_oxygens_on_Si": 0.11, "share_of_its_oxygens_on_Hf": 0.44}}, "Si_O_Si_bridges": 42, "oxygens_on_one_Si": 12, "O_O_bonds": 0}, "structure_from_the_learned_potentials": {"cell_angstrom": [10.5, 10.5, 30.0], "elements": "Si Si O O Si O Si O Si Si O O O O O O Si O O Si O O Si O O O O O Si O O O O Si O O Si Si O O Si O Si Si O O Si Si O O O O O O Si O O O O O O O Si O O Si O Si Si O O Si O O O O O O Hf O Hf O O O Hf O O O O O O O Hf O O Hf O O O Hf O Hf Hf Hf Hf O Hf O Hf Hf O Hf O O O O O Hf O O Hf Hf O O Hf Hf O O O O O O O O O Hf Hf O O O Hf O Hf Hf O O O O O O Sn Sn Sn Sn Sn W O O O O O W O O O O Sn O O O", "tags": "01010000111000011101111001001111111001100001110001010110001110011110111022211112211121111122122211112122122121122121211221212111121112221121111211111111111111111111111111", "positions_angstrom": [[4.026, 0.804, 6.136], [0.371, 4.462, 16.101], [7.85, 9.579, 5.29], [7.798, 6.649, 9.797], [6.425, 9.243, 6.048], [7.815, 1.216, 8.504], [9.622, 6.257, 5.965], [5.628, 2.714, 8.783], [4.975, 7.7, 10.997], [2.946, 2.303, 10.76], [1.652, 5.447, 11.87], [0.784, 2.546, 5.445], [5.471, 4.987, 5.496], [0.204, 5.222, 5.265], [9.85, 6.064, 7.584], [5.454, 7.746, 9.435], [7.033, 2.254, 9.452], [1.832, 9.762, 9.34], [6.724, 6.075, 7.557], [6.386, 6.459, 9.052], [10.222, 4.678, 9.747], [3.681, 3.652, 10.264], [9.059, 4.09, 10.655], [9.876, 7.841, 5.618], [8.093, 5.905, 5.456], [4.8, 9.172, 11.69], [2.8, 4.302, 5.384], [1.184, 4.244, 7.458], [7.754, 6.618, 11.43], [8.004, 9.546, 9.946], [1.747, 6.034, 9.179], [2.07, 1.85, 9.463], [6.469, 3.795, 15.146], [4.714, 4.012, 9.073], [5.58, 5.206, 9.691], [3.598, 0.368, 7.669], [8.024, 10.09, 8.413], [2.018, 6.493, 10.724], [6.184, 6.947, 11.81], [4.524, 2.376, 5.98], [1.084, 0.961, 5.748], [5.212, 10.276, 5.664], [9.383, 9.387, 5.86], [8.75, 9.391, 11.374], [8.42, 5.158, 11.728], [6.829, 1.6, 10.905], [1.238, 4.073, 5.846], [2.177, 0.593, 8.458], [4.113, 4.438, 7.637], [3.67, 0.213, 13.625], [6.049, 7.687, 5.649], [3.539, 6.983, 11.014], [2.629, 0.649, 5.268], [10.226, 9.963, 11.085], [9.908, 2.628, 13.053], [6.734, 9.429, 7.65], [9.28, 9.691, 7.465], [1.032, 0.646, 7.336], [7.93, 3.581, 9.622], [2.166, 2.598, 12.144], [1.002, 7.749, 10.87], [10.432, 10.447, 5.167], [4.257, 4.004, 6.079], [9.71, 2.835, 11.449], [6.24, 8.376, 18.467], [1.162, 9.327, 10.741], [2.144, 9.828, 11.924], [0.467, 5.274, 8.478], [3.694, 10.292, 12.063], [8.685, 7.862, 11.908], [3.951, 1.04, 11.053], [6.55, 6.152, 5.963], [5.514, 9.899, 24.021], [7.98, 8.48, 22.679], [2.964, 10.023, 24.135], [2.104, 1.17, 18.038], [1.289, 0.232, 15.759], [0.32, 1.34, 22.214], [0.74, 8.609, 19.707], [10.487, 10.051, 24.178], [9.816, 1.476, 23.825], [2.759, 8.66, 18.943], [0.22, 8.394, 22.039], [0.061, 1.183, 13.475], [9.583, 4.814, 23.692], [1.486, 10.3, 20.507], [2.817, 2.809, 14.623], [10.486, 3.025, 18.819], [4.577, 6.267, 16.613], [0.324, 4.828, 21.986], [3.075, 6.68, 24.062], [8.004, 4.628, 22.508], [8.065, 10.005, 18.66], [0.579, 3.139, 23.971], [8.448, 6.506, 24.152], [6.735, 10.084, 22.452], [4.279, 0.132, 19.959], [5.221, 2.47, 13.154], [5.387, 5.009, 21.973], [0.902, 4.734, 19.582], [5.543, 1.424, 22.216], [4.66, 8.554, 19.873], [4.219, 8.363, 23.573], [1.909, 3.135, 22.446], [8.373, 9.867, 14.843], [2.732, 8.39, 22.159], [1.62, 10.086, 22.528], [9.238, 5.196, 19.486], [4.271, 1.176, 23.826], [6.732, 1.896, 16.449], [6.996, 6.984, 20.75], [9.641, 8.155, 23.73], [0.388, 6.566, 24.034], [1.198, 6.687, 20.236], [2.809, 4.928, 22.218], [8.68, 0.234, 16.608], [5.796, 1.867, 24.833], [4.789, 4.84, 19.976], [4.272, 9.444, 16.565], [8.666, 3.086, 24.534], [6.945, 6.455, 22.635], [0.134, 1.334, 17.549], [8.054, 0.996, 23.104], [2.918, 4.905, 18.706], [4.338, 5.064, 23.727], [2.34, 9.528, 17.067], [9.125, 1.066, 19.045], [5.244, 8.681, 21.829], [4.031, 4.909, 13.961], [3.495, 3.14, 23.896], [0.412, 9.694, 18.031], [7.276, 2.673, 20.57], [9.07, 8.292, 19.223], [5.567, 6.892, 24.009], [2.749, 1.272, 22.304], [1.702, 6.59, 22.464], [6.963, 1.488, 12.834], [7.042, 8.505, 15.378], [6.027, 4.419, 24.513], [1.844, 3.102, 20.442], [7.806, 6.546, 19.086], [6.983, 10.228, 20.406], [8.493, 3.294, 19.158], [6.856, 2.933, 23.594], [0.688, 5.252, 17.541], [9.547, 5.292, 15.572], [0.199, 3.856, 13.711], [6.447, 0.877, 18.142], [7.995, 3.097, 17.303], [4.238, 6.703, 20.064], [5.838, 1.443, 20.079], [2.636, 6.023, 17.048], [5.539, 7.968, 16.598], [2.103, 4.339, 13.396], [2.71, 1.385, 19.889], [8.42, 6.698, 15.334], [8.371, 2.561, 13.579], [7.457, 6.22, 14.018], [8.115, 10.216, 12.678], [1.901, 7.723, 16.474], [6.812, 0.694, 14.764], [4.824, 3.405, 14.633], [1.739, 5.082, 15.369], [4.765, 2.34, 16.176], [7.526, 6.627, 16.95], [4.352, 2.769, 19.84], [1.945, 1.106, 14.119], [0.231, 2.875, 16.214], [9.487, 8.119, 14.886], [6.518, 4.909, 19.036]]}, "structure_after_r2SCAN": {"cell_angstrom": [10.5, 10.5, 30.0], "elements": "Si Si O O Si O Si O Si Si O O O O O O Si O O Si O O Si O O O O O Si O O O O Si O O Si Si O O Si O Si Si O O Si Si O O O O O O Si O O O O O O O Si O O Si O Si Si O O Si O O O O O O Hf O Hf O O O Hf O O O O O O O Hf O O Hf O O O Hf O Hf Hf Hf Hf O Hf O Hf Hf O Hf O O O O O Hf O O Hf Hf O O Hf Hf O O O O O O O O O Hf Hf O O O Hf O Hf Hf O O O O O O Sn Sn Sn Sn Sn W O O O O O W O O O O Sn O O O", "tags": "01010000111000011101111001001111111001100001110001010110001110011110111022211112211121111122122211112122122121122121211221212111121112221121111211111111111111111111111111", "positions_angstrom": [[4.026, 0.804, 6.136], [0.429, 4.554, 16.169], [7.85, 9.579, 5.29], [7.795, 6.678, 9.786], [6.425, 9.243, 6.048], [7.815, 1.216, 8.504], [9.622, 6.257, 5.965], [5.628, 2.714, 8.783], [4.974, 7.715, 11.003], [2.958, 2.322, 10.772], [1.652, 5.481, 11.871], [0.784, 2.546, 5.445], [5.471, 4.987, 5.496], [0.204, 5.222, 5.265], [9.85, 6.064, 7.584], [5.451, 7.761, 9.438], [7.031, 2.25, 9.456], [1.825, 9.772, 9.35], [6.724, 6.075, 7.557], [6.38, 6.474, 9.048], [10.254, 4.615, 9.74], [3.681, 3.667, 10.25], [9.07, 4.08, 10.657], [9.876, 7.841, 5.618], [8.093, 5.905, 5.456], [4.796, 9.176, 11.711], [2.8, 4.302, 5.384], [1.184, 4.244, 7.458], [7.757, 6.634, 11.418], [8.016, 9.549, 9.944], [1.727, 6.056, 9.18], [2.078, 1.843, 9.48], [6.453, 3.94, 15.275], [4.722, 4.016, 9.07], [5.584, 5.215, 9.686], [3.598, 0.368, 7.669], [8.024, 10.09, 8.413], [2.013, 6.522, 10.721], [6.187, 6.955, 11.807], [4.524, 2.376, 5.98], [1.084, 0.961, 5.748], [5.212, 10.276, 5.664], [9.383, 9.387, 5.86], [8.746, 9.417, 11.38], [8.439, 5.182, 11.691], [6.822, 1.602, 10.906], [1.238, 4.073, 5.846], [2.177, 0.593, 8.458], [4.113, 4.438, 7.637], [3.702, 0.258, 13.637], [6.049, 7.687, 5.649], [3.536, 7.004, 10.997], [2.629, 0.649, 5.268], [10.228, 9.986, 11.117], [9.95, 2.698, 13.147], [6.734, 9.429, 7.65], [9.28, 9.691, 7.465], [1.032, 0.646, 7.336], [7.941, 3.569, 9.63], [2.217, 2.661, 12.169], [0.997, 7.775, 10.875], [10.432, 10.447, 5.167], [4.257, 4.004, 6.079], [9.651, 2.846, 11.54], [6.33, 8.447, 18.61], [1.167, 9.354, 10.762], [2.161, 9.844, 11.935], [0.467, 5.274, 8.478], [3.707, 10.314, 12.078], [8.673, 7.884, 11.915], [3.963, 1.061, 11.07], [6.55, 6.152, 5.963], [5.607, 10.146, 24.174], [8.073, 8.727, 22.831], [3.057, 10.27, 24.287], [2.374, 1.36, 18.207], [1.527, 0.418, 15.909], [0.411, 1.593, 22.368], [0.836, 8.827, 19.813], [10.58, 10.297, 24.33], [9.909, 1.723, 23.977], [2.872, 8.896, 19.112], [0.323, 8.618, 22.196], [0.18, 1.29, 13.531], [9.676, 5.06, 23.844], [1.535, 10.543, 20.647], [2.843, 2.931, 14.67], [10.657, 3.095, 18.938], [4.579, 6.228, 16.682], [0.417, 5.077, 22.122], [3.168, 6.927, 24.215], [8.097, 4.875, 22.66], [8.02, 10.084, 18.736], [0.672, 3.386, 24.124], [8.542, 6.753, 24.305], [6.828, 10.331, 22.604], [4.357, 0.339, 20.229], [5.335, 2.644, 13.152], [5.484, 5.24, 22.124], [0.939, 4.927, 19.719], [5.636, 1.671, 22.368], [4.773, 8.781, 20.039], [4.312, 8.609, 23.726], [2.002, 3.382, 22.598], [7.975, 9.702, 14.793], [2.824, 8.636, 22.311], [1.713, 10.333, 22.681], [9.288, 5.244, 19.474], [4.364, 1.423, 23.978], [6.717, 1.812, 16.51], [7.239, 7.166, 20.892], [9.734, 8.402, 23.882], [0.482, 6.813, 24.186], [1.222, 6.897, 20.326], [2.902, 5.174, 22.37], [8.077, -0.064, 16.638], [5.889, 2.113, 24.986], [4.776, 5.092, 20.146], [4.476, 9.457, 16.75], [8.759, 3.333, 24.686], [7.038, 6.701, 22.788], [0.457, 1.479, 17.668], [8.147, 1.243, 23.256], [2.95, 5.133, 18.878], [4.431, 5.31, 23.88], [2.545, 9.646, 17.198], [9.191, 1.151, 18.823], [5.386, 8.851, 21.995], [4.051, 4.982, 13.947], [3.588, 3.387, 24.049], [0.604, 9.885, 18.106], [7.453, 2.826, 20.578], [9.157, 8.461, 19.233], [5.66, 7.139, 24.162], [2.842, 1.518, 22.457], [1.795, 6.837, 22.617], [7.045, 1.604, 12.836], [6.734, 8.268, 15.133], [6.12, 4.666, 24.666], [1.925, 3.332, 20.594], [7.881, 6.664, 19.194], [7.042, 10.416, 20.535], [8.64, 3.286, 19.095], [6.949, 3.18, 23.746], [0.762, 5.318, 17.619], [9.555, 5.332, 15.713], [0.225, 3.969, 13.741], [6.37, 1.05, 18.31], [7.931, 3.124, 17.307], [4.274, 6.966, 20.311], [5.919, 1.668, 20.231], [2.655, 6.1, 17.119], [5.613, 7.877, 16.764], [2.138, 4.413, 13.412], [2.814, 1.604, 20.102], [8.355, 6.634, 15.328], [8.439, 2.59, 13.737], [7.54, 6.064, 13.951], [8.084, 10.24, 12.667], [2.013, 7.86, 16.639], [6.682, 0.737, 14.653], [4.874, 3.494, 14.664], [1.755, 5.212, 15.411], [4.79, 2.25, 16.078], [7.475, 6.725, 16.984], [4.433, 2.992, 20.053], [2.041, 1.208, 14.173], [0.314, 2.968, 16.282], [9.324, 8.104, 14.903], [6.425, 5.225, 19.134]]}, "run_times": ["melt and quench of 2 cells with the learned potential PET-MAD, 64 runs (170 atoms): 2,104 to 5,144 s each on 4 vCPUs (AMD EPYC, Intel Xeon).", "r²SCAN relaxation, 128 runs (170 atoms): 124 to 938 s each on 16 vCPUs (AMD EPYC, Intel Xeon).", "HSE06 single point, 3 runs (170 atoms): 432 to 1,078 s each on 16 vCPUs (AMD EPYC, Intel Xeon)."]}